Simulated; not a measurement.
{"formula": "LaAlGe2", "space_group": "P-3m1", "property": "relaxed structure and formation energy", "method": {"name": "r²SCAN", "program": "dft", "known_error": "On alloys and other crystals with few anions or none in our tests, it missed measured formation enthalpies by 0.05 eV per atom and volumes by 1.5% on average. Its competing phases and elements may have used any of our builds. Put on one zero, their energies agreed within 0.13 meV per atom in nine of ten, but about one magnetic run in fifty ended in another state."}, "notes": ["A learned potential took the relaxation's first steps, and DFT finished it. No distortion of lower symmetry was looked for, except any that an order of spins or orbitals brings, so the crystal may be unstable against one.", "The hull is built from a list of measured and predicted phases of these elements, in the same method. Most of those were relaxed by a learned potential and then loosely by DFT, which in a few left the potential's cell as it was.", "The states at the Fermi level are averaged over about 0.1 eV.", "A label such as Ge1 counts that element's sites, in the structure's order.", "The formation energy is relative to double hcp La, fcc Al and diamond Ge.", "Our list of phases has no other structure of this formula, so none was compared."], "values": {"formation_energy_eV_per_atom": -0.625, "energy_above_hull_meV_per_atom": 5, "cohesive_energy_eV_per_atom": 4.45, "band_gap_eV": 0.0, "states_at_fermi_level_per_eV_per_atom": 0.38, "unenhanced_sommerfeld_coefficient_mJ_per_K2_per_mol_of_atoms": 0.9, "density_g_per_cm3": 5.6, "volume_Å3_per_atom": 23.05, "magnetic_order": "none", "dimensions_of_bonding": 3, "is_polar": false, "nearest_neighbours_Å": {"Ge–Ge": 2.5, "Al–Ge": 2.57, "La–Ge": 3.18}, "neighbours": {"La": "9 Ge (6 at 3.18 and 3 at 3.37 Å) and 3 Al at 3.64 Å", "Al": "4 Ge (1 at 2.57 and 3 at 2.58 Å), 3 Al at 3.13 Å and 3 La at 3.64 Å", "Ge1": "3 Ge at 2.50 Å and 6 La (3 at 3.18 and 3 at 3.37 Å)", "Ge2": "4 Al (1 at 2.57 and 3 at 2.58 Å) and 3 La at 3.18 Å"}, "lowest_mixture_of_other_formulas": [{"formula": "LaAl2Ge2", "space_group": "P-3m1", "share_of_atoms": 0.625, "formation_energy_eV_per_atom": -0.549, "structure_is_from": "the Materials Project"}, {"formula": "La6Ge11", "space_group": "P2_1/c", "share_of_atoms": 0.354, "formation_energy_eV_per_atom": -0.808, "structure_is_from": "the Materials Project"}, {"formula": "Ge", "share_of_atoms": 0.021}], "energy_above_that_mixture_meV_per_atom": 5}, "structure": {"cell": {"a": 4.308, "c": 11.472}, "sites": [["La", "2c", 0, 0, 0.1853], ["Al", "2d", "1/3", "2/3", 0.4173], ["Ge", "2d", "1/3", "2/3", 0.0124], ["Ge", "2d", "1/3", "2/3", 0.6417]], "relaxed_in": "r²SCAN", "before_relaxation": {"source": "a calculated one, made by putting other elements into a structure from the Materials Project or the Crystallography Open Database and relaxing it with the learned potential PET-OMat", "space_group": "P-3m1", "cell": {"a": 4.359, "c": 11.385}, "sites": [["La", "2c", 0, 0, 0.1883], ["Al", "2d", "1/3", "2/3", 0.415], ["Ge", "2d", "1/3", "2/3", 0.0173], ["Ge", "2d", "1/3", "2/3", 0.643]]}}, "notes_on_the_results": {"notes": ["The relaxed crystal is itself among the listed phases, one built by analogy with a form of LaAlSi₂.", "No moments survive from a start with parallel spins."]}, "run_times": {"relaxation_and_ground_state": ["The learned potential PET-MAD, first guess at the structure, which DFT may not use (8 atoms): 14 s on 4 vCPUs (AMD EPYC).", "r²SCAN single point, 4 runs (8 atoms): from 5 s (192 k-points, light settings) to 23 s (54 k-points, spin-polarised) on 4 vCPUs, summing to 68 s.", "r²SCAN relaxation, 2 runs (8 atoms, 5 steps): 8 s (576 k-points) and 9 s (243 k-points) on 16 vCPUs (AMD EPYC).", "r²SCAN single point with band energies (8 atoms, 243 k-points, bands at 139 k-points): 11 s on 4 vCPUs (AMD EPYC 9R45).", "Together these used 11 vCPU-minutes."]}}